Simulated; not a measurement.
{"formula": "ScNb3(PO4)6", "space_group": "R3", "property": "electronic permittivity and Born charges", "method": {"name": "HSE06 perturbation theory, with the ions held, on the structure from r²SCAN", "program": "dft", "known_error": "In our tests of HSE06 on 19 crystals without moments, the electronic permittivity was typically 2% from the measured one, and at worst 35% too low."}, "notes": ["The indices and the reflectance, at normal incidence, hold well below the gap and above the vibrations, and the polarisability is by Clausius and Mossotti's relation. A single permittivity is a mean over directions, and the single index and the reflectance follow from the mean electronic permittivity. The principal indices are listed lowest first, and the birefringence is their spread.", "Tensors have x along a and y in the plane of a and b, and a Born tensor is that of the atom at its site's listed position, with a row for each direction of the field. An element's sites are numbered in the structure's order.", "The structure's stability wasn't tested in HSE06.", "The remaining notes are on the crystal's structure and ground state.", "In a wide-gap oxide of Ti, V, Nb, Ta, Mo or W, the gap in r²SCAN is typically 0 to 15% below the measured edge of absorption, by our tests."], "structure": {"cell": {"a": 8.711, "c": 22.329}, "sites": [["Sc", "3a", 0, 0, 0.001], ["Nb", "3a", 0, 0, 0.2197], ["Nb", "3a", 0, 0, 0.5017], ["Nb", "3a", 0, 0, 0.7189], ["P", "9b", 0.0516, 0.3858, 0.7764], ["P", "9b", 0.0561, 0.6724, 0.2777], ["O", "9b", 0.0254, 0.8317, 0.2695], ["O", "9b", 0.0503, 0.2128, 0.0566], ["O", "9b", 0.0478, 0.2071, 0.7667], ["O", "9b", 0.1462, 0.4761, 0.1217], ["O", "9b", 0.1539, 0.668, 0.2211], ["O", "9b", 0.161, 0.4708, 0.8335], ["O", "9b", 0.1642, 0.7167, 0.6179], ["O", "9b", 0.1806, 0.7161, 0.3321]], "relaxed_in": "r²SCAN", "starting_structure": "a guess, made by putting other elements into another crystal's structure, and relaxing or resizing it with learned potentials"}, "values": {"electronic_permittivity": 3.07, "refractive_index": 1.75, "principal_refractive_indices": [1.73, 1.764, 1.764], "birefringence": 0.034, "reflectance_below_the_gap": 0.075, "electronic_polarisability_Å3_per_formula_unit": 47.7, "electronic_permittivity_tensor": [[3.11, 0, 0], [0, 3.11, 0], [0, 0, 2.99]], "born_charges_e": [{"site": "Sc", "mean": 4.36, "tensor": [[4.44, -0.26, 0], [0.26, 4.44, 0], [0, 0, 4.21]]}, {"site": "Nb1", "mean": 7.08, "tensor": [[7.31, -0.12, 0], [0.12, 7.31, 0], [0, 0, 6.63]]}, {"site": "Nb2", "mean": 6.9, "tensor": [[7.04, -0.01, 0], [0.01, 7.04, 0], [0, 0, 6.63]]}, {"site": "Nb3", "mean": 7.06, "tensor": [[6.92, -0.51, 0], [0.51, 6.92, 0], [0, 0, 7.34]]}, {"site": "P1", "mean": 4.77, "tensor": [[5.0, 0.35, -0.21], [-0.1, 5.06, 0.96], [-1.32, 1.04, 4.25]]}, {"site": "P2", "mean": 4.71, "tensor": [[5.31, -0.34, 0.08], [-0.79, 4.15, -0.42], [0.55, -1.13, 4.66]]}, {"site": "O1", "mean": -2.46, "tensor": [[-2.61, 1.92, -1.02], [1.61, -2.98, 1.15], [-0.99, 1.36, -1.79]]}, {"site": "O2", "mean": -1.86, "tensor": [[-1.54, 0.39, 0.4], [0.46, -1.92, -0.77], [0.32, -0.8, -2.13]]}, {"site": "O3", "mean": -2.48, "tensor": [[-1.58, 1.24, 0.57], [1.14, -3.98, -1.4], [0.84, -1.87, -1.87]]}, {"site": "O4", "mean": -2.41, "tensor": [[-1.61, -1.25, -0.66], [-1.16, -3.89, -1.23], [-0.86, -1.57, -1.73]]}, {"site": "O5", "mean": -2.22, "tensor": [[-2.97, 0.1, 1.75], [0.32, -1.03, -0.16], [1.47, 0.11, -2.67]]}, {"site": "O6", "mean": -2.28, "tensor": [[-1.65, -0.92, -0.97], [-0.87, -2.6, -1.76], [-0.63, -1.43, -2.59]]}, {"site": "O7", "mean": -1.97, "tensor": [[-3.1, 0.24, -0.75], [0.37, -1.31, 0.08], [-1.01, -0.03, -1.52]]}, {"site": "O8", "mean": -2.26, "tensor": [[-2.84, 0.12, -1.66], [0.28, -1.05, 0.25], [-1.76, 0.13, -2.88]]}]}, "ground_state": {"method": "r²SCAN", "program": "dft", "energy_above_hull_meV_per_atom": 0, "magnetic_order": "none"}, "run_times": {"this_property": ["HSE06 single point (34 atoms, 9 k-points): 40 s on 16 vCPUs (Intel Xeon).", "HSE06 DFPT permittivity and Born charges with their ground state (34 atoms, 9 k-points, further k-points of its own for the field's response): 1.7 min on 32 vCPUs (Intel Xeon).", "Together these used 66 vCPU-minutes."]}}